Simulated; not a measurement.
{"formula": "BiAuS2", "space_group": "Pm", "property": "relaxed structure and formation energy", "method": {"name": "r²SCAN+rVV10", "program": "dft"}, "notes": ["The values with spin–orbit coupling rest on a further run, with no atom moved. All the others leave it out. In our tests on four compounds of Pb, formation energies lay 0.12 eV per atom below measured enthalpies on average without the coupling, and 0.03 below with it.", "The hull is built from a list of measured and predicted phases of these elements, in the same method. Most of those were relaxed by a learned potential and then loosely by DFT, which in a few left the potential's cell as it was.", "In our tests the cohesive energies of 22 transition metals missed by 0.4 eV per atom on average, and a compound carries its elements' errors in proportion.", "Without spin–orbit coupling, which lowers free atoms of Tl, Pb, Bi and Po, the cohesive energy is too high.", "A label such as Bi1 counts that element's sites, in the structure's order.", "The formation energy is relative to rhombohedral Bi, fcc Au and orthorhombic S₈.", "Its two gaps alone don't show whether spin–orbit coupling has inverted the bands.", "Without spin–orbit coupling, the gap in r²SCAN+rVV10 of a compound of Pb, Bi or Po can be far wider than the real one, as it is in PbTe and Bi₂Te₃.", "With spin–orbit coupling a gap in r²SCAN+rVV10 is usually too narrow, unless the bands are inverted, so it needn't be nearer the real one than the gap without."], "values": {"formation_energy_eV_per_atom": -0.223, "energy_above_hull_meV_per_atom": 83, "cohesive_energy_eV_per_atom": 3.35, "band_gap_eV": 1.07, "gap_is_direct": false, "least_direct_gap_eV": 1.16, "density_g_per_cm3": 7.99, "volume_Å3_per_atom": 24.41, "magnetic_order": "none", "formation_energy_with_spin_orbit_eV_per_atom": -0.148, "band_gap_with_spin_orbit_eV": 0.57, "least_direct_gap_with_spin_orbit_eV": 0.71, "dimensions_of_bonding": 3, "is_polar": true, "nearest_neighbours_Å": {"Au–S": 2.33, "Bi–S": 2.6}, "neighbours": {"Bi1": "3 S (1 at 2.63 and 2 at 2.66 Å) and 2 Au at 3.11 Å [BiS₃, with angles of 90 and 92°; 1 more S at 3.41 Å]", "Bi2": "5 S (2 at 2.60, 1 at 2.65 and 2 at 3.17 Å) [1 more S at 3.62 Å]", "Au": "3 S (1 at 2.33, 1 at 2.35 and 1 at 2.88 Å, the nearest two 177° apart) and 1 Bi at 3.11 Å [AuS₃Bi, with angles of 76 to 177°; 2 more S at 3.39 to 3.43 Å]", "S1": "2 Au at 2.35 Å (109° apart) and 1 Bi at 2.63 Å", "S2": "2 Au at 2.33 Å (107° apart) and 1 Bi at 2.65 Å", "S3": "3 Bi (1 at 2.60, 1 at 2.66 and 1 at 3.17 Å) and 1 Au at 2.88 Å"}, "shortest_distances_of_other_pairs_Å": {"Au–Au": 3.75, "Bi–Bi": 3.87}, "lowest_mixture_of_other_formulas": [{"formula": "Bi2S3", "space_group": "Pnma", "share_of_atoms": 0.625, "formation_energy_eV_per_atom": -0.454, "structure_is_from": "the Materials Project"}, {"formula": "AuS", "space_group": "C2/m", "share_of_atoms": 0.25, "formation_energy_eV_per_atom": -0.089, "structure_is_from": "our own calculations"}, {"formula": "Au", "share_of_atoms": 0.125}], "energy_above_that_mixture_meV_per_atom": 83}, "structure": {"cell": {"a": 4.198, "b": 7.588, "c": 6.251, "beta": 101.26}, "sites": [["Bi", "1a", 0, 0, 0], ["Bi", "1b", 0.0232, 0.5, 0.8787], ["Au", "2c", 0.4079, 0.253, 0.3386], ["S", "1a", 0.7341, 0, 0.3485], ["S", "1b", 0.0708, 0.5, 0.3073], ["S", "2c", 0.5948, 0.2483, 0.8071]], "relaxed_in": "r²SCAN+rVV10", "before_relaxation": {"source": "a calculated one from the Alexandria database", "space_group": "Pm", "cell": {"a": 4.373, "b": 7.635, "c": 6.642, "beta": 102.42}, "sites": [["Bi", "1a", 0, 0, 0], ["Bi", "1b", 0.052, 0.5, 0.8769], ["Au", "2c", 0.4472, 0.2528, 0.317], ["S", "1a", 0.7618, 0, 0.3357], ["S", "1b", 0.1236, 0.5, 0.2847], ["S", "2c", 0.6307, 0.2503, 0.8036]]}}, "notes_on_the_results": {"notes": ["DFT reaches this structure both by itself and after a learned potential has taken the relaxation's first steps. No distortion of lower symmetry was looked for, except any that an order of spins or orbitals brings, so the crystal may be unstable against one.", "Through its 3 S, Bi1 shares corners with 4 Bi (Bi–S–Bi 95 to 143°) and 4 Au. Through its 5 S, Bi2 shares edges with 2 Bi, and corners with 4 Bi (Bi–S–Bi 95 to 143°) and 6 Au. Through its 3 S, Au shares corners with 5 Bi and 2 Au (Au–S–Au 107 to 109°).", "The crystal's strongest bonds, judged by their lengths, formed layers before its relaxation, and now form a three-dimensional network. A bond that joins them, Au–S, has shortened from 3.16 to 2.88 Å.", "Another structure of this formula, one built by analogy with a form of AgBiS₂, in space group P3_221, lies 27 meV per atom below the crystal. That structure has a formation energy of −0.251 eV per atom and 24.4 Å³ per atom, and is listed with 12 atoms in its primitive cell. On its own mesh of k-points, that structure's gap is 0.9 eV in r²SCAN+rVV10 (a full calculation, which looks between those k-points, may find it up to 1 eV narrower, or closed).", "No moments survive from a start with parallel spins.", "The band gap is indirect, from the zone-boundary point k = (0, 0, 0.5) to a point near k = (0, 0.25, 0.5). At their nearest, the two edges' k-points lie 0.21 Å⁻¹ apart. The least direct gap lies at the zone-boundary point k = (0.5, 0.5, −0.5). Here k is in the reciprocal axes of the conventional cell."], "on_the_method": {"known_error": "On compounds with a large volume per atom in our tests, it missed measured formation enthalpies by 0.06 eV per atom and volumes by 1.7% on average. Its competing phases and elements may have used any of our builds. Put on one zero, their energies agreed within 0.13 meV per atom in nine of ten, but about one magnetic run in fifty ended in another state."}}, "run_times": {"relaxation_and_ground_state": ["The learned potential PET-MAD, first guess at the structure, which DFT may not use (8 atoms): 11 s on 4 vCPUs (Intel Xeon).", "r²SCAN+rVV10 single point, 3 runs (8 atoms): from 4 s (36 k-points) to 11 s (48 k-points, spin-polarised) on 4 vCPUs (AMD EPYC), summing to 26 s.", "r²SCAN+rVV10 relaxation, 5 runs (8 atoms): from 6 s (36 k-points, 2 steps) to 19 s (48 k-points, 10 steps) on 4 vCPUs (AMD EPYC), summing to 57 s.", "r²SCAN+rVV10 relaxation (8 atoms, 216 k-points, 9 steps): 33 s on 16 vCPUs (Intel Xeon).", "r²SCAN+rVV10 single point with band energies (8 atoms, 48 k-points, bands at 125 k-points): 6 s on 16 vCPUs (Intel Xeon).", "r²SCAN+rVV10 single point with band energies, 2 runs (8 atoms, 48 k-points): 8 s (bands at 30 k-points) and 15 s (bands at 69 k-points) on 4 vCPUs (AMD EPYC).", "r²SCAN+rVV10+SOC single point with band energies, 2 runs (8 atoms, 36 k-points): 15 s (with a search for the band edges over many further k-points) and 16 s (bands at 14 k-points) on 16 vCPUs (Intel Xeon).", "Together these used 26 vCPU-minutes."]}}